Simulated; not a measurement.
{"formula": "KF", "space_group": "Fm-3m", "property": "the elastic constants, and the bulk, shear and Young's moduli", "method": {"name": "small strains, starting from the crystal as relaxed in optB88-vdW", "program": "VASP 6.6.1", "run_in": "optB88-vdW", "as_run": ["VASP strained the relaxed crystal, in optB88-vdW."], "in_general": "The cell is strained slightly along each independent direction, its atoms are relaxed, and the elastic constants are read from the stresses, in the ground state's own method and magnetic order. The moduli are Hill's means for a dense polycrystal at 0 K. They say how a perfect crystal gives at first, and nothing of when it yields or breaks. Our DFT code, VASP or ABINIT gives the forces and stresses, and our own scripts fit the constants to them. Outside our DFT code they also relax the atoms, and they correct VASP's stress for its cutoff."}, "notes": ["VASP strained the relaxed crystal, in optB88-vdW."], "values": {"bulk_modulus_in_GPa": 35, "shear_modulus_in_GPa": 19, "Young's_modulus_in_GPa": 48}, "structure": {"cell": {"a": 5.317}, "sites": [["K", "4a", 0, 0, 0], ["F", "4b", 0.5, 0.5, 0.5]], "relaxed_in": "optB88-vdW", "starting_structure": "a measured one from the Crystallography Open Database"}, "notes_on_the_results": {"notes": ["Elastic constants in GPa (atoms relaxed under strains of about 1%): C₁₁ = 79.6, C₁₂ = 13.1, C₄₄ = 12.5.", "A polycrystal, by Hill's mean: bulk modulus 35.2 GPa, shear modulus 18.7 GPa, Young's modulus 47.7 GPa, Poisson's ratio 0.27."]}, "run_times": {"this_calculation": ["The learned potential PET-OMat, finite-difference Hessian to precondition DFT's relaxation, 2 runs (2 atoms): 1 s each on 4 vCPUs (AMD EPYC).", "VASP, optB88-vdW relaxation in a fixed cell for the elastic constants, 2 runs (2 atoms, 8×8×8 k-mesh, 1 step): 18 to 30 s each on 16 vCPUs (AMD EPYC).", "Together these used 13 vCPU-minutes."]}}